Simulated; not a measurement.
{"formula": "CaMn2Si2", "space_group": "I4/mmm", "property": "magnetocrystalline anisotropy and orbital moments", "method": {"name": "r²SCAN with spin–orbit coupling, in the projected form, by second variation, summed by tetrahedra", "program": "dft", "known_error": "On 20 ferromagnetic metals in our tests, given their measured structures and orders, it had the measured easy direction for 16 and the anisotropy constant within a factor of two for 10, but another order can reverse its sign. r²SCAN has no unique form for spins that can tilt. On 60 random magnets with small cells, in the DFT code but with smearing, older PAW data and coarser k-meshes, the spin–orbit part in its multicollinear form, which we trust less, differed from the projected form's by a median of 21%, and had the other sign for 6. In the projected form, second variation came within 10% of self-consistent runs for 56 of the 58 of those that had both."}, "notes": ["These values belong to the calculated collinear order, which may well not be the real one, and another order would have others.", "In the calculated order, spins are opposed in all of the Mn–Mn pairs at 2.90 Å and in none at 4.10 Å. The real crystal's pattern can be another.", "The anisotropy is for 0 K, and includes the dipolar energy. We haven't tested the orbital moments against measurements.", "The remaining notes are on the crystal's structure and ground state.", "r²SCAN can give a metal moments that are too large, or that the real one lacks, and can choose the wrong order.", "r²SCAN's large moments on Mn made several metals' volumes over 5% too large in our tests."], "structure": {"cell": {"a": 4.104, "c": 10.438}, "sites": [["Ca", "2a", 0, 0, 0], ["Mn", "4d", 0, 0.5, 0.25], ["Si", "4e", 0, 0, 0.384]], "relaxed_in": "r²SCAN", "starting_structure": "a calculated one from the Open Quantum Materials Database"}, "values": {"anisotropy_constant_MJ_per_m3": 0.4, "anisotropy_energy_meV_per_magnetic_atom": 0.11, "easy_axis": "c", "direction_is_clear_of_the_k_point_error": true, "orbital_moments_μB": {"spins along c": {"Mn": 0.011}, "spins along a": {"Mn": 0.013}}}, "ground_state": {"method": "r²SCAN", "program": "dft", "energy_above_hull_meV_per_atom": 0, "magnetic_order": "antiferromagnetic"}, "notes_on_the_results": {"notes": ["Spin–orbit coupling is added to the collinear state by second variation. In r²SCAN the spin moments within atomic spheres are Mn ±3.47 μB.", "The easy axis is c. Spins at right angles to it, along a, cost 0.109 meV per magnetic atom more, so K = 0.396 MJ/m³, to within about 0.002 from the k-points and how they are summed.", "In meV per magnetic atom, the energy along a less that along c is made of +0.053 from spin–orbit coupling in second variation with smearing, +0.001 from removing the smearing and +0.055 from the dipolar fields between the atoms (without a sample's shape). Half the change in each element's spin–orbit energy is Ca +0.000, Mn +0.046, Si +0.005. That splits what two elements cause together equally between them, and would add up to the first part if second order were exact.", "Orbital moments are means over a site's atoms, projected on orthogonalised (Löwdin) atomic orbitals, in second variation, and positive where parallel to the atom's spin.", "The dipolar part is summed over the spin density of the run without spin–orbit coupling. It leaves out each atom's field on itself, taking an atom to be all the points that lie nearest to it.", "In its projected form, r²SCAN sees the spin density only along the direction that is being tested, so a tilt of the spins away from that direction has no exchange field.", "The finest k-mesh has 4,096 points. The directions' energies are summed on it by tetrahedra, which have no smearing but converge more slowly with the k-mesh. The density, the spin and orbital moments and the elements' shares have a Gaussian smearing of 0.1 eV. The PAW data and the cutoff, of 528 eV, are the defaults of the DFT code."]}, "run_times": {"this_property": ["r²SCAN single point (5 atoms, 512 k-points, spin-polarised): 11 s on 4 vCPUs (Intel Xeon).", "NumPy and SciPy, dipolar sum over the spin density: 2 s on 4 vCPUs (Intel Xeon).", "r²SCAN single point with force-theorem magnetic anisotropy, continued from the converged state, 2 runs (5 atoms, 512 k-points, spin-polarised): 28 s and 96 s (4,096-point k-mesh for the non-self-consistent bands) on 4 vCPUs (Intel Xeon).", "Together these used 9.1 vCPU-minutes."]}}